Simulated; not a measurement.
{"formula": "Y2In3PaTe6", "space_group": "C2/m", "property": "electric field gradients and quadrupole couplings", "method": {"name": "r²SCAN+rVV10", "program": "dft", "known_error": "In our tests on 74 crystals, none a known magnet or with a U, 83 quadrupole couplings lay typically 10% from the measured ones, but small ones can be far off, and in four salts with nearly degenerate d orbitals Fe's Mössbauer splittings were mostly 1.6 to 3 times too large."}, "notes": ["The gradients are for atoms at rest. Vzz is the tensor's principal value of largest size. A coupling is the size of eQVzz/h, for the isotope's tabulated quadrupole moment Q (Stone, IAEA, INDC(NDS)-0833, 2021). A site's number counts its element's sites in the structure's order.", "Spin–orbit coupling is left out, which can move the gradients at and beside In, Pa and Te. In our tests it moved some heavy elements' by next to nothing, and Bi's in Bi₂Se₃ by over half.", "The gradients are those of the magnetic state, whose order, uneven filling of the orbitals or slight distortion can give a site a gradient or an asymmetry that the structure's symmetry forbids. Where it makes a site's atoms differ, the largest is given. An NQR line leaves out the hyperfine field of that order, which would split it.", "The remaining notes are on the crystal's structure and ground state.", "Few compounds of Pa have been made, so a missing competing phase is likelier than usual.", "A partly filled 5f shell has several states in r²SCAN, and a calculation can end in one that is up to 0.1 eV per atom above the lowest, with another gap and another ranking of the magnetic orders. In our tests, r²SCAN's volumes for metals with moments on uranium, plutonium or americium ran from 6% too small to 15% too large.", "The ground state's moments on protactinium are the spins alone, without the orbital moments that spin–orbit coupling brings. The real moments on protactinium, and their order, may be quite different, and in many such metals they vanish.", "DFT can miss strong correlation in the 5f bands of protactinium, so the real states at the Fermi level may be quite different.", "r²SCAN+rVV10 can give a metal moments that are too large, or that the real one lacks, and can choose the wrong order."], "caution": "Some of these results are doubtful; see the notes after them.", "structure": {"cell": {"a": 7.551, "b": 13.168, "c": 8.491, "beta": 107.55}, "sites": [["Y", "4g", 0, 0.165, 0], ["In", "2c", 0, 0, 0.5], ["In", "4h", 0, 0.3344, 0.5], ["Pa", "2b", 0, 0.5, 0], ["Te", "4i", 0.2382, 0, 0.2249], ["Te", "8j", 0.2425, 0.3312, 0.2236]], "relaxed_in": "r²SCAN+rVV10", "starting_structure": "a calculated one from the Alexandria database"}, "values": {"sites": {"Y": {"Vzz_1e21_V_per_m2": -0.64, "asymmetry": 0.17}, "In1": {"Vzz_1e21_V_per_m2": -1.38, "asymmetry": 0.08, "Vzz_axis": "at 17° to its shortest bond (to Te)", "isotope": "115In", "quadrupole_coupling_size_MHz": 25.8, "highest_NQR_line_MHz": 4.3}, "In2": {"Vzz_1e21_V_per_m2": -0.58, "asymmetry": 0.43, "Vzz_axis": "at 40° to its shortest bond (to Te)", "isotope": "115In", "quadrupole_coupling_size_MHz": 10.9, "highest_NQR_line_MHz": 1.78}, "Pa": {"Vzz_1e21_V_per_m2": null}, "Te1": {"Vzz_1e21_V_per_m2": 5.83, "asymmetry": 0.65}, "Te2": {"Vzz_1e21_V_per_m2": 5.75, "asymmetry": 0.6}}}, "ground_state": {"method": "r²SCAN+rVV10", "program": "dft", "energy_above_hull_meV_per_atom": 79, "magnetic_order": "antiferromagnetic", "kind_of_order_is_decided_in_this_method": false}, "notes_on_the_results": {"notes": ["In 10²¹ V/m², Vzz comes out as −12.9 (asymmetry 0.19) at Pa. That isn't given as a value, since the f shell may be partly filled, and this calculation can't be relied on for which of its orbitals are filled.", "By Löwdin's projections, In1's p orbital along the axis of Vzz holds 0.39 electrons, and the two across it 0.35 each on average; In2's p orbital along the axis of Vzz holds 0.39 electrons, and the two across it 0.36 each on average. These counts move charge from anions to cations, so they compare only between sites with like neighbours, and to about 0.03 electron. In our tests an imbalance of under 0.2 electron followed the gradient poorly.", "At Y, Te1 and Te2, a coarser mesh of k-points may change the gradient by up to a quarter, or by 0.04 × 10²¹ V/m² where it is small.", "The remaining notes are on the crystal's structure and ground state.", "The magnetic order is undecided, since the lowest states are too close to rank with confidence.", "Spin–orbit coupling takes the ground state's density of states at the Fermi level from 0.26 to 0.33 per eV per atom."]}, "run_times": {"this_property": ["r²SCAN+rVV10 single point with electric field gradients, 2 runs (24 atoms, spin-polarised): 5.8 min (147 k-points) and 16 min (300 k-points) on 16 vCPUs (Intel Xeon).", "r²SCAN+rVV10 single point (24 atoms, 144 k-points, spin-polarised): 6.3 min on 16 vCPUs (AMD EPYC).", "Together these used 7.4 vCPU-hours."]}}